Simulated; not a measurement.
{"formula": "Rh2AuIn", "space_group": "Fm-3m", "property": "Bader charges", "method": {"name": "r²SCAN, with Bader's analysis of the density", "program": "our DFT code", "known_error": "In our tests on over 100 crystals, our DFT code's and VASP's mean charges of an element differed by 0.01 e in the median, and by about 0.3 e at most, in perchlorates, where our DFT code's match a calculation with all the electrons."}, "notes": ["A Bader charge is not an oxidation state: in a salt it's usually smaller, and in an alloy it also counts how the atoms share the space.", "Our own script averages the atoms' charges, and gives any maximum of the density on a bond between two like atoms of a non-metal or metalloid to those atoms.", "Electrons between the atoms, as in an electride, count as an atom's unless the density has a maximum there.", "The values leave out spin–orbit coupling.", "The remaining notes are on the crystal's structure and ground state.", "The magnetic orders were compared without spin–orbit coupling, which is strong on Rh, and can change which is lowest."], "caution": "The crystal's structure or ground state is in some doubt; see the notes after the results.", "values": {"mean_charges_e": {"Rh": -0.23, "Au": -0.34, "In": 0.79}, "mean_basin_volumes_Å3": {"Rh": 16.2, "Au": 17.6, "In": 14.4}}, "structure": {"cell": {"a": 6.363}, "sites": [["Rh", "8c", 0.25, 0.25, 0.25], ["Au", "4a", 0, 0, 0], ["In", "4b", 0.5, 0.5, 0.5]], "relaxed_in": "r²SCAN", "starting_structure": "a calculated one from the Alexandria database"}, "ground_state": {"method": "r²SCAN", "program": "our DFT code", "energy_above_hull_meV_per_atom": 101, "magnetic_order": "ferromagnetic"}, "notes_on_the_results": {"notes": ["The remaining notes are on the crystal's structure and ground state.", "DFT often gives a metal weak moments that the real one lacks, so this one's may not be real."]}, "run_times": {"this_property": ["Our DFT code, r²SCAN single point with Bader charges (4 atoms, 15×15×15 k-mesh, spin-polarised): 31 s on 4 vCPUs (Intel Xeon)."]}}